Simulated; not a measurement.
{"formula": "Y2Si3O3N4", "space_group": "P-42_1m", "property": "Raman spectrum", "method": {"name": "harmonic modes at Γ, from force constants, Born charges and Raman tensors by perturbation theory in r²SCAN, with Placzek's formula for a powder's areas at 532 nm and 300 K, off resonance", "program": "The DFT code, with our own scripts for the modes, their symmetries and their areas", "known_error": "In our tests on 40 insulators, half of 110 measured Raman lines were met within 1.4%, and nine in ten within 7%; the line of largest area was the one that is measured strongest in 8 of 10 crystals (whose spectra we took from memory), and no efficiency was set against a measured one."}, "notes": ["Strongest means of largest area. Widths aren't calculated, and a narrow line may stand taller.", "Only a few kinds of bond are examined in naming a mode's motion, so it may also stretch others.", "Polar modes are given at their transverse frequencies, with only the Raman area that is scattered within about 15 cm⁻¹ of those. Their longitudinal and oblique waves scatter at other frequencies, and are left out of the lines, the total and the shares.", "Stability away from Γ wasn't calculated.", "The remaining notes are on the crystal's structure and ground state.", "The gap in r²SCAN is typically 20 to 30% too narrow, by our tests."], "structure": {"cell": {"a": 7.591, "c": 4.903}, "sites": [["Y", "4e", 0.1702, 0.6702, 0.4965], ["Si", "2a", 0, 0, 0], ["Si", "4e", 0.3551, 0.8551, 0.0549], ["O", "2c", 0, 0.5, 0.8165], ["O", "4e", 0.3688, 0.8688, 0.7218], ["N", "8f", 0.0766, 0.1677, 0.7928]], "relaxed_in": "r²SCAN", "starting_structure": "a calculated one from the Materials Project"}, "values": {"lines_allowed_by_symmetry": 45, "strongest_line_cm-1": 735, "strongest_line_percent_of_area": 26, "strongest_line_efficiency_1e-9_per_cm_per_sr": 54, "total_efficiency_1e-9_per_cm_per_sr": 210, "lines": [{"frequency_cm-1": 95, "symmetry": "B1", "area_percent_of_strongest": 3, "kinetic_energy_and_motion": "Y 97%"}, {"frequency_cm-1": 109, "symmetry": "E", "area_percent_of_strongest": "<1", "kinetic_energy_and_motion": "Y 62%, N 20%"}, {"frequency_cm-1": 135, "symmetry": "A1", "area_percent_of_strongest": 8, "kinetic_energy_and_motion": "Y 98%"}, {"frequency_cm-1": 161, "symmetry": "E", "area_percent_of_strongest": "<1", "kinetic_energy_and_motion": "Y 48%, N 27%, Si 18%"}, {"frequency_cm-1": 167, "symmetry": "E", "area_percent_of_strongest": 1, "kinetic_energy_and_motion": "Y 74%"}, {"frequency_cm-1": 193, "symmetry": "A1", "area_percent_of_strongest": 22, "kinetic_energy_and_motion": "Y 87%"}, {"frequency_cm-1": 217, "symmetry": "E", "area_percent_of_strongest": 15, "kinetic_energy_and_motion": "Y 32%, Si 31%, O 23%"}, {"frequency_cm-1": 221, "symmetry": "B2", "area_percent_of_strongest": "<1", "kinetic_energy_and_motion": "Y 82%"}, {"frequency_cm-1": 240, "symmetry": "B1", "area_percent_of_strongest": 4, "kinetic_energy_and_motion": "N 43%, Si 30%, O 25%"}, {"frequency_cm-1": 260, "symmetry": "A1", "area_percent_of_strongest": 4, "kinetic_energy_and_motion": "O 48%, Si 23%, N 19%"}, {"frequency_cm-1": 262, "symmetry": "E", "area_percent_of_strongest": 1, "kinetic_energy_and_motion": "O 34%, Y 28%, N 20%"}, {"frequency_cm-1": 275, "symmetry": "B2", "area_percent_of_strongest": "<1", "kinetic_energy_and_motion": "Y 58%, N 25%"}, {"frequency_cm-1": 291, "symmetry": "E", "area_percent_of_strongest": 11, "kinetic_energy_and_motion": "N 42%, O 35%, Si 22%"}, {"frequency_cm-1": 295, "symmetry": "B1", "area_percent_of_strongest": 6, "kinetic_energy_and_motion": "O 50%, Si 31%, N 18%"}, {"frequency_cm-1": 322, "symmetry": "A1", "area_percent_of_strongest": 23, "kinetic_energy_and_motion": "N 40%, O 31%, Si 28%"}, {"frequency_cm-1": 325, "symmetry": "B2", "area_percent_of_strongest": 3, "kinetic_energy_and_motion": "O 70%, Si 22%"}, {"frequency_cm-1": 331, "symmetry": "E", "area_percent_of_strongest": 26, "kinetic_energy_and_motion": "O 85%"}, {"frequency_cm-1": 346, "symmetry": "A1", "area_percent_of_strongest": 1, "kinetic_energy_and_motion": "O 51%, N 46%"}, {"frequency_cm-1": 354, "symmetry": "E", "area_percent_of_strongest": 6, "kinetic_energy_and_motion": "O 42%, Si 34%, N 19%"}, {"frequency_cm-1": 374, "symmetry": "B1", "area_percent_of_strongest": 12, "kinetic_energy_and_motion": "N 62%, Si 27%"}, {"frequency_cm-1": 387, "symmetry": "B2", "area_percent_of_strongest": "<1", "kinetic_energy_and_motion": "Si 48%, O 41%"}, {"frequency_cm-1": 412, "symmetry": "E", "area_percent_of_strongest": "<1", "kinetic_energy_and_motion": "Si 48%, O 30%, N 22%"}, {"frequency_cm-1": 453, "symmetry": "B2", "area_percent_of_strongest": 2, "kinetic_energy_and_motion": "N 61%, Si 21%, O 16%"}, {"frequency_cm-1": 471, "symmetry": "E", "area_percent_of_strongest": "<1", "kinetic_energy_and_motion": "N 37%, O 32%, Si 31%"}, {"frequency_cm-1": 488, "symmetry": "B1", "area_percent_of_strongest": 7, "kinetic_energy_and_motion": "N 52%, Si 33%"}, {"frequency_cm-1": 518, "symmetry": "A1", "area_percent_of_strongest": 6, "kinetic_energy_and_motion": "O 71%, N 17%"}, {"frequency_cm-1": 528, "symmetry": "E", "area_percent_of_strongest": 2, "kinetic_energy_and_motion": "Si 48%, N 45%"}, {"frequency_cm-1": 555, "symmetry": "B2", "area_percent_of_strongest": "<1", "kinetic_energy_and_motion": "O 59%, N 23%, Si 17%"}, {"frequency_cm-1": 611, "symmetry": "E", "area_percent_of_strongest": "<1", "kinetic_energy_and_motion": "N 72%, O 15%"}, {"frequency_cm-1": 649, "symmetry": "A1", "area_percent_of_strongest": 13, "kinetic_energy_and_motion": "Si 67%, O 24%"}, {"frequency_cm-1": 674, "symmetry": "B2", "area_percent_of_strongest": 8, "kinetic_energy_and_motion": "Si 48%, O 27%, N 25%"}, {"frequency_cm-1": 719, "symmetry": "E", "area_percent_of_strongest": "<1", "kinetic_energy_and_motion": "N 58%, Si 24%, O 18%; stretches Si–N"}, {"frequency_cm-1": 735, "symmetry": "A1", "area_percent_of_strongest": 100, "kinetic_energy_and_motion": "N 75%"}, {"frequency_cm-1": 758, "symmetry": "B1", "area_percent_of_strongest": 38, "kinetic_energy_and_motion": "Si 54%, N 46%; stretches Si–N"}, {"frequency_cm-1": 766, "symmetry": "E", "area_percent_of_strongest": 10, "kinetic_energy_and_motion": "Si 59%, N 35%; stretches Si–N"}, {"frequency_cm-1": 771, "symmetry": "B2", "area_percent_of_strongest": 5, "kinetic_energy_and_motion": "N 41%, Si 36%, O 22%"}, {"frequency_cm-1": 857, "symmetry": "E", "area_percent_of_strongest": "<1", "kinetic_energy_and_motion": "O 48%, Si 41%; stretches Si–O"}, {"frequency_cm-1": 867, "symmetry": "A1", "area_percent_of_strongest": 5, "kinetic_energy_and_motion": "O 56%, Si 36%; stretches Si–O"}, {"frequency_cm-1": 886, "symmetry": "B2", "area_percent_of_strongest": "<1", "kinetic_energy_and_motion": "Si 50%, O 41%; stretches Si–O"}, {"frequency_cm-1": 914, "symmetry": "E", "area_percent_of_strongest": 1, "kinetic_energy_and_motion": "O 59%, Si 25%, N 16%; stretches Si–O"}, {"frequency_cm-1": 965, "symmetry": "E", "area_percent_of_strongest": "<1", "kinetic_energy_and_motion": "N 72%, Si 28%; stretches Si–N"}, {"frequency_cm-1": 995, "symmetry": "B1", "area_percent_of_strongest": "<1", "kinetic_energy_and_motion": "N 77%, Si 23%; stretches Si–N"}, {"frequency_cm-1": 1041, "symmetry": "B2", "area_percent_of_strongest": "<1", "kinetic_energy_and_motion": "N 82%, Si 17%; stretches Si–N"}, {"frequency_cm-1": 1049, "symmetry": "A1", "area_percent_of_strongest": 38, "kinetic_energy_and_motion": "N 84%; stretches Si–N"}, {"frequency_cm-1": 1049, "symmetry": "E", "area_percent_of_strongest": "<1", "kinetic_energy_and_motion": "N 58%, O 26%, Si 16%; stretches Si–N"}], "optical_modes_by_where_symmetry_allows_them": {"Raman": "10A1 + 7B1", "Raman and infrared": "10B2 + 18E", "neither Raman nor infrared": "6A2"}, "mean_electronic_permittivity": 4.18}, "ground_state": {"method": "r²SCAN", "program": "dft", "energy_above_hull_meV_per_atom": 26, "magnetic_order": "none"}, "notes_on_the_results": {"notes": ["In the vibration at 735 cm⁻¹, with the largest move of an atom taken as 0.1 Å, the first-order changes of length include +0.06 Å for Si–N (1.69 to 1.73 Å long), −0.07 to −0.04 Å for Y–N (2.39 to 2.67 Å long, and changing most at 2.39) and −0.03 to −0.01 Å for Y–O (2.40 to 2.54 Å long, and changing most at 2.40).", "For the three strongest lines, the sites with at least 15% of the kinetic energy are: N (75%) in the A1 line at 735 cm⁻¹; N (84%) in the A1 line at 1049 cm⁻¹; N (46%) and Si1 (41%) in the B1 line at 758 cm⁻¹. An element's sites are numbered in the structure's order."]}, "run_times": {"this_property": ["r²SCAN DFPT Γ-point phonons, permittivity and Born charges with their ground state (24 atoms, 45 k-points, further k-points of its own for the field's response): 88 s on 16 vCPUs (Intel Xeon Platinum 8259CL).", "r²SCAN DFPT Raman tensors and χ⁽²⁾ with their ground state (24 atoms, 16 k-points, 36-point k-mesh for the density and further k-points of its own for the field's response): 38 s on 16 vCPUs (AMD EPYC).", "Together these used 34 vCPU-minutes."]}}